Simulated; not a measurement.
{"formula": "SiSe2", "space_group": "I-42d", "property": "point defect", "of": {"defect": "Si on Se's site"}, "method": {"name": "r²SCAN+rVV10 supercell at one k-point, searched from several starting structures in PBEsol, corrected for its size, and set against HSE06's band edges", "program": "VASP 6.6.1, with our DFT code for the band edges and the permittivity, and pydefect 0.10.1 for the correction"}, "notes": ["Charges from +2 to −2 were calculated, in a supercell of 48 atoms whose images lie 11.6 Å apart. There, at one mean-value k-point, away from Γ, VASP relaxed 16 defect structures with PBEsol, and then, with r²SCAN+rVV10, the best at each charge that the defect held. A relaxation stops, often at its first step in the second functional, once it is predicted to gain under 4 meV more in the first or 8 meV in the second, and that gain is counted. One that runs out of steps may have up to 50 meV left. The size correction (after Kumagai and Oba) uses a static permittivity of 7.8 to 8.6 by axis.", "The remaining notes are on the crystal's structure and ground state.", "The gap in r²SCAN+rVV10 is typically 20 to 30% too narrow, by our tests."], "caution": "Some of these results are doubtful; see the notes after them.", "structure": {"cell": {"a": 5.784, "c": 9.17}, "sites": [["Si", "4a", 0, 0, 0], ["Se", "8d", 0.2334, 0.25, 0.125]], "relaxed_in": "r²SCAN+rVV10", "starting_structure": "a calculated one from the Alexandria database"}, "values": {"host_band_gap_eV": 3.27, "stable_charges": [2, 1, 0, -1, -2], "transition_levels": [{"charges": "+2/+1", "above_valence_band_eV": 0.42, "below_conduction_band_eV": 2.85}, {"charges": "+1/0", "above_valence_band_eV": 0.85, "below_conduction_band_eV": 2.42}, {"charges": "0/-1", "above_valence_band_eV": 1.77, "below_conduction_band_eV": 1.51}, {"charges": "-1/-2", "above_valence_band_eV": 2.95, "below_conduction_band_eV": 0.32}], "formation_energy_with_fermi_level_at_valence_band_top_eV": {"+2": 1.11, "+1": 1.53, "0": 2.38, "-1": 4.15, "-2": 7.1}, "formation_energy_with_fermi_level_in_mid_gap_eV": 2.38, "growth_for_these_energies": {"favours_the_defect": "most", "chemical_potentials_from_elements_at_0_K_eV": {"Si": 0.0, "Se": -0.75}, "in_equilibrium_with": ["elemental Si"]}, "opposite_growth": {"chemical_potentials_from_elements_at_0_K_eV": {"Si": -1.5, "Se": 0.0}, "in_equilibrium_with": ["elemental Se"], "adds_to_formation_energy_eV": 2.25}, "unpaired_electrons": {"+2": 0, "+1": 1, "0": 0, "-1": 1, "-2": 0}, "capture_of_a_carrier": {"charge_before": -1, "captures": "hole", "zero_phonon_line_eV": 1.77, "relaxation_energy_eV": 0.29, "mean_phonon_energy_meV": 41, "huang_rhys_factor": null, "classical_barrier_to_nonradiative_capture_eV": 1.88, "emission_peak_if_radiative_eV": 1.48, "emission_width_at_300_K_eV": 0.32}}, "ground_state": {"method": "r²SCAN+rVV10", "program": "our DFT code", "energy_above_hull_meV_per_atom": 0, "magnetic_order": "none"}, "notes_on_the_results": {"notes": ["Aligned by the mean electrostatic potential, HSE06's valence-band top lies 0.31 eV below r²SCAN+rVV10's, and its conduction-band bottom 0.23 eV above r²SCAN+rVV10's, whose gap is 2.74 eV with the supercell's settings. Unless it is said below, a deep level stays put while those edges move, so its depth changes by that edge's shift.", "At a charge of −2, it has 2 Si at 2.24 Å, where Se had 2 Si at 2.29 Å, and lies 0.3 Å off the site. At a charge of −1, with one unpaired electron and 57% of the atoms' spin on one Si, it has 2 Si at 2.31 Å, where Se had 2 Si at 2.29 Å, and lies 0.4 Å off the site. At a charge of 0, it has 2 Si at 2.39 to 2.46 Å, where Se had 2 Si at 2.29 Å, and lies 0.6 Å off the site. At a charge of +1, with one unpaired electron and 51% of the atoms' spin on one Si, it has 2 Si at 2.39 to 2.51 Å and 1 Se at 2.62 Å, where Se had 2 Si at 2.29 Å, and lies 0.5 Å off the site, and one Se atom has moved 0.9 Å towards the defect's site. At a charge of +2, it has 5 Se at 2.50 to 3.02 Å, where Se had 2 Si at 2.29 Å (of which 2 Si are now 3.32 to 3.81 Å away), and lies 2.0 Å off the site, and 2 Se atoms have moved 0.6 to 0.7 Å towards the defect's site.", "At a charge of −1 the defect can capture a hole from the valence-band top, which frees 1.77 eV. The atoms then move, by 5.2 amu^½ Å in mass-weighted distance, and give 0.29 eV to phonons, so the emission peaks at 1.48 eV. Of that relaxation, 0.08 eV is the correction for the cell's size, mostly for the ions' polarisation beyond it. The motion and its forces are only those within the cell. By the forces that set off that motion, the phonons' mean energy is 41 meV, and so the Huang–Rhys factor is 7.0. That makes the band 0.26 eV wide at half its height in the cold, and 0.32 eV at 300 K. The two states' parabolas cross 1.9 eV up, which is the classical barrier to capture without light. Any error in HSE06's gap passes into these energies. Stiff modes rule the phonons' mean energy, and far softer ones the atoms' motion, so that Huang–Rhys factor can't be trusted. In our tests in GaN, this method's emission peaks were 0.15 to 0.9 eV too low.", "At a charge of +2 it has moved so far that it is really an interstitial beside a vacancy. Only the nearest neighbours are listed, so longer bonds may be left out. HSE06 often makes so wide a gap too narrow, by a few tenths of an eV or, in the widest, by over 2 eV, so levels may lie further from one edge or both than is given, and one just inside the true gap may be missed. The edges' error also passes into the formation energies of charged states, and of those with a shallow or localised carrier.", "Another form of this crystal is 4 meV per atom lower, so this one may be unstable to a distortion that this supercell can't hold."], "on_the_method": {"known_error": "This sort of defect wasn't checked systematically, but donors' levels deeper than 0.1 eV were 0.4 eV from measured ones on average, and anion vacancies' 0.6 eV; formation energies were 0.5 eV off for Schottky and Frenkel pairs, nearly all in halides, and a like calculation of neutral oxygen vacancies was 0.8 eV off."}}, "run_times": {"this_property": ["Our DFT code, r²SCAN single point, 2 runs (6 atoms): 6 s (75 k-points) and 8 s (245 k-points) on 4 vCPUs (AMD EPYC).", "Our DFT code, r²SCAN single point with band energies, 3 runs (6 atoms, 75 k-points): from 7 s (bands at 17 k-points) to 12 s (bands at 60 k-points) on 4 vCPUs (AMD EPYC), summing to 27 s.", "Our DFT code, HSE06 single point with band energies (6 atoms, 75 k-points, bands at 4 k-points): 46 s on 16 vCPUs (Intel Xeon).", "Our DFT code, r²SCAN single point with band energies (6 atoms, 5×5×5 k-mesh, bands at 4 k-points): 12 s on 4 vCPUs (Intel Xeon).", "Our DFT code, r²SCAN DFPT Γ-point phonons, permittivity and Born charges with their ground state (6 atoms, 5×5×5 k-mesh, further k-points of its own for the field's response): 9 s on 16 vCPUs (AMD EPYC).", "pydefect, finite-size charge corrections, 17 runs: 2 to 3 s each on 4 vCPUs (AMD EPYC), summing to 43 s.", "Its runs, timed or not, include those on the perfect crystal, and any on an element, but not those behind its hull of competing phases."]}}